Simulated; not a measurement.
{"formula": "Co2TiIn", "space_group": "Fm-3m", "property": "plasma frequency and Fermi velocity", "method": {"name": "r²SCAN", "program": "The DFT code and BoltzTraP2 26.3.1", "known_error": "In our tests on 28 metals, its plasma frequencies missed the measured ones by 13% in the median and were mostly too high, most of all in the magnets Fe and FeSn, at 1.7 and 2.6 times the measured."}, "notes": ["BoltzTraP2 interpolated the bands from 432 irreducible k-points. The sums over the Fermi surface are at 300 K, without spin–orbit coupling, averaged over magnetic domains. The plasma frequency is Drude's, unscreened. All electrons are taken to have one mean free path λ, which isn't calculated. Correlations that make electrons heavier are left out.", "These are the figures of the magnetic order that is given, and can change much with that order.", "The remaining notes are on the crystal's structure and ground state.", "r²SCAN can give a metal moments that are too large, or that the real one lacks, and can choose the wrong order."], "caution": "The crystal's structure or ground state is in some doubt; see the notes after the results.", "values": {"plasma_frequency_eV": 3.64, "rms_fermi_velocity_1e5_m_per_s": 4.87, "resistivity_times_mean_free_path_1e-16_ohm_m2": 19.1}, "structure": {"cell": {"a": 6.079}, "sites": [["Co", "8c", 0.25, 0.25, 0.25], ["Ti", "4a", 0, 0, 0], ["In", "4b", 0.5, 0.5, 0.5]], "relaxed_in": "r²SCAN", "starting_structure": "a calculated one from the Open Quantum Materials Database"}, "ground_state": {"method": "r²SCAN", "program": "dft", "energy_above_hull_meV_per_atom": 0, "magnetic_order": "antiferromagnetic"}, "notes_on_the_results": {"notes": ["On their own k-mesh, these sums have 0.30 states per eV and atom at the Fermi level.", "The remaining notes are on the crystal's structure and ground state.", "In its magnetic order, a distortion strains the crystal by up to 2.2%, which is averaged out in the structure that is given."]}, "run_times": {"this_property": ["r²SCAN single point with band energies, 5 runs (8 atoms, 768 k-points, spin-polarised): from 11 s (bands at 75 k-points) to 25 s (bands at 320 k-points) on 16 vCPUs (AMD EPYC), summing to 98 s.", "BoltzTraP2, band interpolation and Boltzmann transport, 3 runs (8 atoms, 8 bands): from 4 s (75 irreducible k-points) to 6 s (432 irreducible k-points) on 4 vCPUs, summing to 15 s.", "Together these used 27 vCPU-minutes."]}}